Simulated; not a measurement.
{"formula": "Ca3NiCu2Al6", "space_group": "R-3m", "property": "electric field gradients and quadrupole couplings", "method": {"name": "r²SCAN", "program": "our DFT code", "known_error": "In our tests on 74 crystals, 83 quadrupole couplings of various elements lay typically 10% from the measured ones, and within 25% four times in five, though small ones can be far off."}, "notes": ["The gradients are for atoms at rest. Vzz is the tensor's principal value of largest size. A coupling is the size of eQVzz/h, for the isotope's tabulated quadrupole moment Q (Stone, IAEA, INDC(NDS)-0833, 2021). A site's number counts its element's sites in the structure's order.", "The gradient at Ni is less sure than the known error says. In our repeats of gradients over 0.3 × 10²¹ V/m² that passed our other checks, our DFT code's and VASP's sizes differed by over a quarter at 17 of 48 sites of Ni and 12 of 44 of Ir, against 4% of all others."], "caution": "Some of these results are doubtful; see the notes after them.", "values": {"sites": {"Ca1": {"Vzz_1e21_V_per_m2": 1.55, "asymmetry": 0.0, "isotope": "43Ca", "quadrupole_coupling_size_MHz": 1.53, "highest_NQR_line_MHz": 0.327}, "Ca2": {"Vzz_1e21_V_per_m2": 0.38, "asymmetry": 0.0, "isotope": "43Ca", "quadrupole_coupling_size_MHz": 0.377, "highest_NQR_line_MHz": 0.081}, "Ni": {"Vzz_1e21_V_per_m2": 2.52, "asymmetry": 0.0, "isotope": "61Ni", "quadrupole_coupling_size_MHz": 9.87, "highest_NQR_line_MHz": 4.93}, "Cu": {"Vzz_1e21_V_per_m2": -0.6, "asymmetry": 0.0, "Vzz_axis": "along c", "isotope": "63Cu", "quadrupole_coupling_size_MHz": 3.19, "highest_NQR_line_MHz": 1.6}, "Al": {"Vzz_1e21_V_per_m2": -1.07, "asymmetry": 0.16, "isotope": "27Al", "quadrupole_coupling_size_MHz": 3.79, "highest_NQR_line_MHz": 1.13}}}, "structure": {"cell": {"a": 5.482, "c": 25.078}, "sites": [["Ca", "3a", 0, 0, 0], ["Ca", "6c", 0, 0, 0.1443], ["Ni", "3b", 0, 0, 0.5], ["Cu", "6c", 0, 0, 0.3339], ["Al", "18h", 0.1649, 0.8351, 0.4138]], "relaxed_in": "r²SCAN", "starting_structure": "a calculated one from the Open Quantum Materials Database"}, "ground_state": {"method": "r²SCAN", "program": "our DFT code", "energy_above_hull_meV_per_atom": 46, "magnetic_order": "none"}, "notes_on_the_results": {"notes": ["At Cu, a coarser mesh of k-points changes the gradient by 8%.", "By Löwdin's projections, Cu's d orbitals hold 9.73 electrons, and dxy + dx²−y² − (dxz + dyz)/2 − dz² is +0.06, with z along the axis of Vzz. These counts move charge from anions to cations, so they compare only between sites with like neighbours, and to about 0.03 electron. A positive imbalance makes Vzz more positive, but uneven p orbitals, which aren't counted, often outweigh it.", "At Ca1, Ca2, Ni and Al, a coarser mesh of k-points may change the gradient by up to a quarter, or by 0.04 × 10²¹ V/m² where it is small."]}, "run_times": {"this_property": ["Our DFT code, r²SCAN single point with electric field gradients (12 atoms, 864 k-points): 11 s on 16 vCPUs (AMD EPYC).", "Our DFT code, r²SCAN single point with electric field gradients (12 atoms, 500 k-points): 21 s on 4 vCPUs (AMD EPYC).", "Our DFT code, r²SCAN single point (12 atoms, 500 k-points): 35 s on 4 vCPUs (AMD EPYC).", "Together these used 6.7 vCPU-minutes."]}}